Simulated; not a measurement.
{"formula": "Mg2Sn3O8", "space_group": "P6_3mc", "property": "lattice thermal conductivity", "of": {"temperature_K": 600}, "method": {"name": "the phonons' Boltzmann equation with three-phonon, four-phonon and isotope scattering, and wave-like tunnelling between branches, on forces from r²SCAN", "program": "The DFT code, phono3py 4.13 and FourPhonon 1.3, with our own scripts for the force constants", "known_error": "In our test of r²SCAN near 300 K on 44 crystals that are bonded in three dimensions, it lay typically 13% above single crystals' measured values and 50% above polycrystals', and one in ten was off by a factor of 2."}, "notes": ["The crystal is taken as perfectly ordered, and any mixing of its elements on one kind of site, as in a solid solution, would usually lower the conductivity, and greatly if their masses differ widely.", "The conductivity is a mean over directions, for the perfect lattice as it is at 0 K, whether or not that survives to this temperature.", "The force constants were fitted to the forces in 54 randomly displaced supercells, with Born charges found by perturbation theory with r²SCAN.", "The strongest bonds set the cubic forces' share, which says little of a loosely held atom.", "The carriers' medians are weighted by the heat that each mode carries, and that of the free path needn't be the product of the other two. These medians follow whichever modes still carry the heat, so more scattering can raise them.", "Branches are counted from the lowest at each wavevector.", "The phonons' mesh has 245 wavevectors, and a listed mode's share of the heat is that of all its equivalent wavevectors together. The modes nearest Γ also stand for the longer waves that the mesh misses, so their shares, and those of the lowest frequencies, depend on the mesh.", "Tunnelling between branches is in the conductivity, and is left out of the shares of the heat and of the medians.", "The grains' walls are taken to scatter every phonon. The values by axis within one grain have the bulk crystal's tunnelling.", "Wavevectors q are in the reciprocal axes of the conventional cell.", "The values leave out spin–orbit coupling.", "The remaining notes are on the crystal's structure and ground state.", "The gap in r²SCAN is typically 20 to 30% too narrow, by our tests."], "caution": "The crystal's structure or ground state is in some doubt; see the notes after the results.", "structure": {"cell": {"a": 6.245, "c": 9.33}, "sites": [["Mg", "2b", "1/3", "2/3", 0], ["Mg", "2b", "1/3", "2/3", 0.3733], ["Sn", "6c", 0.1644, 0.8356, 0.6597], ["O", "2a", 0, 0, 0.0455], ["O", "2b", "1/3", "2/3", 0.7798], ["O", "6c", 0.1692, 0.8308, 0.2618], ["O", "6c", 0.4817, 0.5183, 0.5326]], "relaxed_in": "r²SCAN", "starting_structure": "a calculated one from the Materials Project"}, "values": {"conductivity_W_per_m_K": 5.6, "conductivity_by_axis_W_per_m_K": {"a": 6.7, "b": 6.7, "c": 3.4}, "isotopically_pure_conductivity_W_per_m_K": 5.6, "conductivity_in_100_nm_grains_W_per_m_K": 3.9, "conductivity_by_axis_within_one_100_nm_grain_W_per_m_K": {"a": 4.8, "b": 4.8, "c": 2.2}, "frequency_below_which_heat_is_carried_in_100_nm_grains_cm-1": {"50%": 71, "90%": 172}, "percent_of_heat_by_the_lowest_three_branches_in_100_nm_grains": 55, "lattice_thermal_diffusivity_mm2_per_s": 1.8, "isochoric_heat_capacity_MJ_per_m3_K": 3.15, "heat_carriers": {"median_free_path_nm": 42, "median_speed_km_per_s": 3.2, "median_lifetime_ps": 11, "percent_of_heat_capacity_that_carries_half_the_heat": 0.52}, "frequency_below_which_heat_is_carried_cm-1": {"50%": 66, "90%": 160}, "percent_of_heat_by_frequency_cm-1": {"0 to 25": 6, "25 to 50": 20, "50 to 75": 39, "75 to 100": 9, "100 to 125": 7, "125 to 150": 8, "150 to 175": 5, "175 to 200": 1, "200 to 225": 1, "over 225": 4}, "percent_of_heat_by_branch": {"1": 19, "2": 21, "3": 27, "4": 3, "5": 5, "6": 1, "7 to 78": 23}, "modes_that_carry_the_most_heat": [{"branch": 3, "at": "q = (1/7, 0, 0)", "equivalent_wavevectors": 6, "frequency_cm-1": 64, "speed_km_per_s": 7.0, "lifetime_ps": 18, "percent_of_heat": 10.8}, {"branch": 3, "at": "q = (1/7, 0, 1/5)", "equivalent_wavevectors": 12, "frequency_cm-1": 70, "speed_km_per_s": 6.4, "lifetime_ps": 11, "percent_of_heat": 9.4}, {"branch": 2, "at": "q = (1/7, 0, 0)", "equivalent_wavevectors": 6, "frequency_cm-1": 35, "speed_km_per_s": 3.8, "lifetime_ps": 27, "percent_of_heat": 4.7}, {"branch": 1, "at": "q = (1/7, 0, 1/5)", "equivalent_wavevectors": 12, "frequency_cm-1": 36, "speed_km_per_s": 3.0, "lifetime_ps": 25, "percent_of_heat": 4.7}, {"branch": 2, "at": "q = (1/7, 0, 1/5)", "equivalent_wavevectors": 12, "frequency_cm-1": 40, "speed_km_per_s": 3.6, "lifetime_ps": 17, "percent_of_heat": 4.4}, {"branch": 1, "at": "q = (1/7, 0, 0)", "equivalent_wavevectors": 6, "frequency_cm-1": 25, "speed_km_per_s": 2.9, "lifetime_ps": 34, "percent_of_heat": 3.5}, {"branch": 3, "at": "q = (0, 0, 1/5)", "equivalent_wavevectors": 2, "frequency_cm-1": 36, "speed_km_per_s": 4.9, "lifetime_ps": 40, "percent_of_heat": 3.3}, {"branch": 2, "at": "q = (1/7, 1/7, 1/5)", "equivalent_wavevectors": 12, "frequency_cm-1": 65, "speed_km_per_s": 3.9, "lifetime_ps": 12, "percent_of_heat": 2.8}], "heat_capacity_weighted_anharmonic_linewidth_percent_of_frequency": 2.9, "cubic_forces_at_classical_thermal_displacements_percent_of_harmonic": 21, "four_phonon_percent_of_heat_carrying_phonons_scattering": 6, "tunnelling_percent_of_conductivity": 10}, "ground_state": {"method": "r²SCAN", "program": "dft", "energy_above_hull_meV_per_atom": 67, "magnetic_order": "none"}, "notes_on_the_results": {"notes": ["The conductivity would be 6% higher without four-phonon scattering, and unchanged in the relaxation-time approximation.", "Our own correction for the longest sound waves, which phono3py's mesh samples poorly, gives 16% of the conductivity.", "Tunnelling isn't calculated again for the mean values without four-phonon scattering, with one isotope of each element and in grains, but is held at 0.59 W/(m K).", "By the fitted force constants, the lowest optical mode at Γ is 76 cm⁻¹, moving the atoms mostly perpendicular to c, with 77% of its kinetic energy on Sn and 19% on O; and the lowest mode of the waves that double the cell, at A, is 49 cm⁻¹, moving the atoms mostly perpendicular to c, with 71% of its kinetic energy on Sn and 22% on O.", "A separate calculation of its harmonic spectrum, by frozen waves, found no imaginary mode at its own wavevectors.", "The remaining notes are on the crystal's structure and ground state.", "Learned potentials relaxed some other structures of this formula and put them higher, and DFT didn't calculate them, so one may still be lower."]}, "run_times": {"this_property": ["Drawing of randomly displaced supercells: 2 s on 4 vCPUs (Intel Xeon).", "r²SCAN single point, 58 runs: from 9 s (78 atoms, 4 k-points) to 36 s (130 atoms, 6 k-points) on 16 vCPUs, summing to 19 min.", "r²SCAN DFPT permittivity and Born charges with their ground state (26 atoms, 75 k-points, further k-points of its own for the field's response): 24 s on 16 vCPUs (AMD EPYC).", "phono3py and FourPhonon, phonon Boltzmann transport with three-phonon scattering and randomly sampled four-phonon processes, after a fit of force constants to given forces (26 atoms, 245 three-phonon q-points): 3.9 min on 16 vCPUs (AMD EPYC).", "Together these used 6.1 vCPU-hours."]}}